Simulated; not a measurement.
{"formula": "Ba3SrBiO6", "space_group": "R-3", "property": "dielectric response", "method": {"name": "r²SCAN perturbation theory, at 0 K", "program": "dft", "known_error": "In our tests of r²SCAN on salts of Pb or Bi, without spin–orbit coupling, the static permittivity was typically 17% from the measured one and up to 68% (12 crystals), and no electronic permittivity under 10 was compared with a measurement."}, "notes": ["The indices and the reflectance, at normal incidence, hold well below the gap and above the vibrations, and the polarisability is by Clausius and Mossotti's relation. A single permittivity is a mean over directions, and the single index and the reflectance follow from the mean electronic permittivity. The principal indices are listed lowest first, and the birefringence is their spread.", "Tensors have x along a and y in the plane of a and b, and a Born tensor is that of the atom at its site's listed position, with a row for each direction of the field. An element's sites are numbered in the structure's order.", "The listed frequencies are harmonic, at Γ and transverse, with each degenerate set given once. Stability away from Γ wasn't calculated."], "caution": "Some of these results are doubtful; see the notes after them.", "structure": {"cell": {"a": 10.605, "c": 12.554}, "sites": [["Ba", "18f", 0.0043, 0.3608, 0.2489], ["Sr", "6c", 0, 0, 0.2524], ["Bi", "3a", 0, 0, 0], ["Bi", "3b", 0, 0, 0.5], ["O", "18f", 0.0183, 0.1858, 0.3837], ["O", "18f", 0.0273, 0.8525, 0.899]], "relaxed_in": "r²SCAN", "starting_structure": "a guess, made by putting other elements into another crystal's structure, and relaxing or resizing it with learned potentials"}, "values": {"static_permittivity": 25.5, "electronic_permittivity": 4.37, "ionic_permittivity": 21.1, "refractive_index": 2.09, "principal_refractive_indices": [2.082, 2.082, 2.109], "birefringence": 0.028, "reflectance_below_the_gap": 0.125, "electronic_polarisability_Å3_per_formula_unit": 25.7, "static_permittivity_tensor": [[26.3, 0, 0], [0, 26.3, 0], [0, 0, 23.8]], "electronic_permittivity_tensor": [[4.33, 0, 0], [0, 4.33, 0], [0, 0, 4.45]], "born_charges_e": [{"site": "Ba", "mean": 2.71, "tensor": [[2.8, 0.06, -0.28], [0.07, 2.8, -0.31], [-0.21, -0.31, 2.53]]}, {"site": "Sr", "mean": 2.35, "tensor": [[1.79, 0, 0], [0, 1.79, 0], [0, 0, 3.48]]}, {"site": "Bi1", "mean": 4.25, "tensor": [[4.2, 0.1, 0], [-0.1, 4.2, 0], [0, 0, 4.35]]}, {"site": "Bi2", "mean": 4.3, "tensor": [[4.02, -0.16, 0], [0.16, 4.02, 0], [0, 0, 4.87]]}, {"site": "O1", "mean": -2.66, "tensor": [[-2.16, 0.62, -0.4], [0.43, -2.97, 0.94], [-0.43, 0.85, -2.87]]}, {"site": "O2", "mean": -2.26, "tensor": [[-2.15, 0.19, 0.2], [0.35, -2.26, -0.32], [0.19, -0.27, -2.36]]}], "infrared_active_frequencies_cm-1": [52, 56, 74, 86, 91, 104, 112, 115, 135, 139, 163, 203, 220, 221, 239, 263, 280, 280, 349, 376, 435, 450], "permittivity_that_each_adds": [1.04, 0.25, 0.93, 0.61, 0.13, 3.22, 4.02, 0.88, 0.53, 0.27, 0.98, 1.36, 1.0, 1.14, 1.77, 0.99, 1.48, 0.07, 0.0, 0.08, 0.3, 0.05], "other_optical_frequencies_cm-1": [68, 73, 85, 90, 99, 114, 139, 144, 170, 195, 202, 221, 265, 294, 325, 382, 393, 450, 477, 519], "highest_polar_longitudinal_frequency_cm-1": 497}, "ground_state": {"method": "r²SCAN", "program": "dft", "energy_above_hull_meV_per_atom": 7, "magnetic_order": "none"}, "notes_on_the_results": {"notes": ["The k-mesh may be coarse for the vibrations. It wasn't refined further, since a small error in their forces would change the static permittivity by under 4%.", "The least direct gap is only 1.12 eV in r²SCAN, whose gaps are usually too narrow, and spin–orbit coupling is left out, so the electronic permittivity and the figures that follow from it may be far off.", "Of the 21.1 that the ions add to the mean permittivity, 4.02 comes from the vibration at 112 cm⁻¹ (kinetic energy 34% Bi, 31% O and 30% Ba), 3.22 from that at 104 cm⁻¹ (30% O, 29% Bi, 25% Sr and 15% Ba) and 1.77 from that at 239 cm⁻¹ (60% O, 24% Bi and 13% Sr). The lowest vibration that adds 0.1 or more is at 52 cm⁻¹ (46% Ba, 33% Bi and 17% O), and adds 1.04. The polar vibrations' mean frequency, weighted by what each adds and taken over inverse squares, is 113 cm⁻¹.", "The lowest optical vibration's kinetic energy is 46% Ba, 33% Bi and 17% O, and the highest one's 100% O.", "The structure's symmetry forbids piezoelectricity.", "The remaining notes are on the crystal's structure and ground state.", "At its size, the gap in r²SCAN is typically 20 to 40% too narrow, by our tests, and can be under half the real one."]}, "run_times": {"this_property": ["r²SCAN DFPT Γ-point phonons, permittivity and Born charges with their ground state (22 atoms, 54 k-points, further k-points of its own for the field's response): 72 s on 16 vCPUs (Intel Xeon)."]}}